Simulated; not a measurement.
{"material": "Fm-3m TiC(100) on Fm-3m Co₂MnSn(100)", "family": "joints between two conductors", "design": {"substrate": "Co2MnSn", "film": "TiC", "fit": 1}, "method": "One abrupt interface between two stoichiometric slabs in vacuum, at 0 K, with the film strained to the substrate. Indices are on the axes of each space group's standard setting. Each crystal was relaxed beforehand in r²SCAN+rVV10 in VASP. The learned potential PET-MAD ranked its faces and endings, and with D3 chose the arrangement, and but for magnetic metals and some other magnets set the film's thinning and inner displacements and each slab's far face, which DFT holds as they are. r²SCAN+rVV10 in our DFT code (PAW, 480 eV, dipole correction) relaxed up to 6 Å on each side of the interface, and the same atoms of each slab alone, for up to three pairs of endings. The values are those of the pair with the highest work of separation less the cost of its two cuts, which is the potential's less what the bare slabs gain in DFT.", "check_against_measurements": {"summary": "The works were compared with published values for 30 pairs. The 6 pairs of solid elements, whose values rest on estimated surface energies, were 0.27 J/m² off (root mean square), but the 24 of a metal on a carbide, nitride or boride, mostly measured as liquid drops and then raised by 28% (the median by which the solid metals' calculated surface energies exceed their liquids' measured surface tensions), were 1.3 J/m² too high on average, and their differences hardly beat predicting none (1.15 against 1.26 J/m²). The work functions of 41 faces, nearly all of elements, were 0.31 eV off, and 0.11 eV too low on average. Works between other compounds, and the distance, are unchecked. About a fifth of the library was added after this comparison: most of its magnets, ordered alloys and semimetals, every crystal of over 24 atoms, and those with Pr, Nd or a noble gas.", "properties": {"work of separation": {"bar": "missed, with an error in a change of 1.18 J/m², against a bar of 0.45 and 1.44 for predicting no change", "least_change_taken_as_resolved": "1.45 J/m²"}, "contact potential": {"bar": "missed, with an error in a change of 0.41 eV, against a bar of 0.30 and 0.82 for predicting no change", "least_change_taken_as_resolved": "0.45 eV"}}}, "warnings": ["r²SCAN often makes a magnetic metal's moments too large, as it may Co₂MnSn's.", "Nothing tests how far the two crystals would react in time, or whether this interface could be grown. Other faces, endings or oxygen contents can give very different values."], "substrate": {"formula": "Co2MnSn", "space_group": "Fm-3m", "lattice_lengths_A": [5.935, 5.935, 5.935], "face": "(100)", "cells_in_the_ending": 1, "outer_planes_before_relaxing": "Co₂, MnSn at 1.5 Å, Co₂ at 3.0 Å", "on_the_relaxed_bare_face": "each element's outermost atom lies at a depth of 0.0 Å for Co, 1.6 Å for Sn and 1.6 Å for Mn", "bare_work_function_eV": 4.31}, "film": {"formula": "TiC", "space_group": "Fm-3m", "lattice_lengths_A": [4.326, 4.326, 4.326], "face": "(100)", "cells_in_the_ending": 1, "outer_planes_before_relaxing": "TiC, TiC at 2.2 Å", "on_the_relaxed_bare_face": "each element's outermost atom lies at a depth of 0.0 Å for C and 0.1 Å for Ti", "note": "The lattice lengths are the unstrained crystal's, and the bare levels the strained film's.", "bare_work_function_eV": 4.59}, "fit": "2 cells of TiC(100) on 1 of Co₂MnSn(100), with [010] along [011], in 17.6 Å² and 40 atoms; the film is strained by −3.0% and −3.0% in the plane and +1.6% along its normal", "values": {"work_of_separation_J_per_m2": 4.5, "shortest_distance_across_A": 1.86, "contact_potential_eV": 0.28}, "standard_errors": {}, "definitions": {"work_of_separation_J_per_m2": "The energy to part the interface into two relaxed slabs, with the film still strained.", "shortest_distance_across_A": "The shortest distance between an atom of the substrate and one of the film.", "contact_potential_eV": "The film's work function less the substrate's, on the bare faces that join."}, "search": ["the learned potential PET-MAD, with D3's dispersion, relaxed 32 placings of 2 pairs of endings, and has a work of separation of 4.84 J/m² for this one", "Co₂MnSn ends, before relaxing and in one cell of its face, in Co₂, MnSn at 1.5 Å, Co₂ at 3.0 Å", "TiC ends, before relaxing and in one cell of its face, in TiC, TiC at 2.2 Å", "the potential has no spin, and was given Ni in place of Co and Cr in place of Mn", "in the search, magnetic Co₂MnSn kept its bulk's structure throughout"], "other_endings": ["in the same DFT with Co₂MnSn ending in MnSn, Co₂ at 1.5 Å, MnSn at 3.0 Å, which ranks 2.00 J/m² behind: contact potential +0.50 eV and work of separation 2.53 J/m², with a bare work function of 4.09 eV for Co₂MnSn and C–Mn nearest across (its joined cell's furthest atom, of Ti, moved 0.11 Å)"], "bonding": "shortest distance across 1.86 Å (C–Co, the film's atom first); contacts within 1.17 times their covalent radii and 0.7 Å of both atoms' shortest: C–Co 11.4 per nm² at 1.86 Å, Ti–Mn 5.7 per nm² at 3.35 Å, Ti–Sn 5.7 per nm² at 3.40 Å", "magnetism": ["bulk Co₂MnSn is ferromagnetic, with 1.0 µB on Co and 3.4 µB on Mn and 5.2 µB for each formula unit, which came lowest from 10 collinear starts in VASP's r²SCAN before it was relaxed, by 96 meV for each magnetic atom; longer and non-collinear orders weren't tried, and the real crystal's may differ", "in our DFT code's spheres, which differ from VASP's, its magnetic atoms nearest the interface have 1.2 µB on Co, against 1.9 µB on Co at the bare face; inside the slab they have 1.1 µB on Co and 3.4 µB on Mn", "with spins started as in the bulk, the joined cell has 22.3 µB, and its parts 24.1"], "moments_of_the_structures_atoms_bohr_magnetons": [3.91, -0.05, 1.28, 1.28, 3.37, -0.06, 1.1, 1.1, 3.38, -0.05, 1.04, 1.04, 3.38, -0.06, 1.21, 1.21, -0.0, -0.0, 0.0, -0.0, -0.0, -0.0, -0.01, -0.0, -0.02, 0.01, -0.0, 0.0, -0.0, 0.0, 0.0, -0.0, -0.0, -0.0, -0.0, -0.0, -0.02, 0.01, -0.03, 0.0], "structure": {"cell_A": [[4.197, 0.0, 0.0], [0.0, 4.197, 0.0], [0.0, 0.0, 38.4]], "symbols": "Mn Sn Co Co Mn Sn Co Co Mn Sn Co Co Mn Sn Co Co Ti C Ti C Ti C Ti C Ti C Ti C Ti C Ti C Ti C Ti C Ti C Ti C", "substrate_atoms": 16, "positions_from_the_learned_potential_A": [[0.0, 0.0, 7.6], [2.1, 2.1, 7.6], [2.1, -0.0, 9.09], [-0.0, 2.1, 9.09], [2.1, 2.1, 10.57], [0.0, 0.0, 10.57], [-0.0, 2.1, 12.05], [2.1, -0.0, 12.05], [0.0, 0.0, 13.54], [2.1, 2.1, 13.54], [2.1, -0.0, 15.02], [0.0, 2.1, 15.02], [2.1, 2.1, 16.5], [0.0, 0.0, 16.5], [-0.0, 2.1, 17.99], [2.1, -0.0, 17.99], [0.0, 2.1, 30.68], [0.0, 4.2, 30.8], [0.0, 0.0, 28.56], [0.0, 2.1, 28.58], [0.0, 2.1, 26.39], [0.0, 4.2, 26.4], [0.0, 0.0, 24.21], [0.0, 2.1, 24.2], [0.0, 2.1, 22.03], [0.0, 4.2, 22.0], [4.2, 4.2, 19.89], [0.0, 2.1, 19.86], [2.1, 4.2, 30.68], [2.1, 2.1, 30.8], [2.1, 2.1, 28.56], [2.1, 4.2, 28.58], [2.1, 4.2, 26.39], [2.1, 2.1, 26.4], [2.1, 2.1, 24.21], [2.1, 4.2, 24.2], [2.1, 0.0, 22.03], [2.1, 2.1, 22.01], [2.1, 2.1, 19.88], [2.1, 4.2, 19.86]], "relaxed_positions_A": [[0.0, 0.0, 7.6], [2.1, 2.1, 7.6], [2.1, 0.0, 9.09], [0.0, 2.1, 9.09], [2.1, 2.1, 10.57], [0.0, 0.0, 10.57], [0.0, 2.1, 12.05], [2.1, 0.0, 12.05], [0.0, -0.0, 13.54], [2.1, 2.1, 13.54], [2.1, 0.0, 15.02], [0.0, 2.1, 15.02], [2.1, 2.1, 16.52], [0.0, -0.0, 16.48], [0.0, 2.1, 17.98], [2.1, -0.0, 17.98], [0.0, 2.1, 30.67], [0.0, 4.2, 30.79], [0.0, 0.0, 28.55], [-0.0, 2.1, 28.57], [-0.0, 2.1, 26.38], [0.0, 4.2, 26.39], [0.0, -0.0, 24.19], [0.0, 2.1, 24.2], [0.0, 2.1, 22.02], [0.0, 4.2, 22.0], [4.2, 4.2, 19.88], [0.0, 2.1, 19.84], [2.1, 4.2, 30.67], [2.1, 2.1, 30.79], [2.1, 2.1, 28.55], [2.1, 4.2, 28.57], [2.1, 4.2, 26.38], [2.1, 2.1, 26.39], [2.1, 2.1, 24.19], [2.1, 4.2, 24.2], [2.1, -0.0, 22.02], [2.1, 2.1, 22.01], [2.1, 2.1, 19.87], [2.1, 4.2, 19.84]], "largest_force_eV_per_A": 0.013}, "run_times": ["structure search with the learned potential PET-MAD and D3 (40 atoms): 95 s on 16 vCPUs (AMD EPYC).", "r²SCAN+rVV10 relaxation of a slab in our DFT code, 5 runs (16 to 40 atoms): 44 to 271 s each on 16 vCPUs (AMD EPYC, Intel Xeon).", "r²SCAN+rVV10 single point of a slab in our DFT code, 5 runs (16 to 40 atoms): 18 to 390 s each on 16 vCPUs (AMD EPYC, Intel Xeon)."]}